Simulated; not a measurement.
{"formula": "CuAlSe2", "space_group": "P4_2/m", "property": "refractive index and optical absorption", "method": {"name": "r²SCAN+rVV10 by independent particles, moved to HSE06's gap, without excitons, local fields, phonons or spin–orbit coupling", "program": "dft", "known_error": "In our tests on 54 crystals with direct gaps over 1.2 eV, it missed the refractive index measured below the gap by 3% on average, while Abbe numbers were about a quarter too high, and absorption near the edge was often only half the measured."}, "notes": ["The onsets share the error of HSE06's gap. In our tests on 80 compounds of Cu or Ag, HSE06 missed the measured gap by 0.35 eV on average, and was usually too narrow.", "Coordinates of k are in the reciprocal axes of the conventional cell.", "The remaining notes are on the crystal's structure and ground state.", "r²SCAN+rVV10 puts Cu's and Ag's filled d levels too high, so such a compound's gap is typically 0.6 to 1.1 eV too narrow, and can close."], "values": {"refractive_index_at_long_wavelengths": 2.27, "electronic_permittivity": 5.15, "refractive_index_at_589_nm": 2.37, "refractive_index_at_589_nm_by_polarisation": {"across c": 2.35, "along c": 2.42}, "birefringence_at_long_wavelengths": 0.06, "birefringence_at_589_nm": 0.078, "abbe_number": 17, "onset_of_direct_absorption_at_1_per_μm_eV": 3.92, "onset_above_band_gap_eV": 0.53, "onset_of_direct_absorption_at_10_per_μm_eV": 4.2, "direct_absorption_at_589_nm_per_μm": 0, "efficiency_of_an_ideal_solar_cell_0.5_μm_thick_by_direct_absorption_percent": 0.1}, "measured": ["Measured on CuAlSe2 (I-42d): electronic permittivity 6.3 (298 K, from refractive index squared).", "Measured on CuAlSe2 (chalcopyrite, I-42d): electronic permittivity 6.3 (from refractive index squared).", "Measured on CuAlSe2 (chalcopyrite, I-42d): refractive index 2.6.", "Measured on CuAlSe2 (I-42d): refractive index 2.4659 (at 5000 nm, in the basal plane).", "Measured on CuAlSe2 (I-42d): refractive index 2.7886 (at 500 nm, along c).", "Measured on CuAlSe2 (I-42d): refractive index 2.4533 (at 5000 nm, along c).", "Measured on CuAlSe2 (I-42d): refractive index 2.7794 (at 500 nm, in the basal plane)."], "structure": {"cell": {"a": 5.724, "c": 6.099}, "sites": [["Cu", "2c", 0, 0.5, 0], ["Al", "2e", 0, 0, 0.25], ["Se", "4j", 0.2593, 0.2017, 0]], "relaxed_in": "r²SCAN+rVV10", "starting_structure": "a calculated one from the Open Quantum Materials Database"}, "ground_state": {"method": "r²SCAN+rVV10", "program": "dft", "energy_above_hull_meV_per_atom": 147, "magnetic_order": "none"}, "notes_on_the_results": {"notes": ["Every transition is moved up by 0.93 eV, which makes the least direct gap 3.92 eV, as in HSE06. The band gap in HSE06 is 3.39 eV, and without phonons nothing is absorbed between the two.", "The transition across r²SCAN+rVV10's least direct gap, at a point near k = (0.08, 0.15, 0.21), is weak: its Kane energy 2|p|²/m is 0.44 eV, as a mean over polarisations (0.57 across c and 0.16 along c). The first transition at that point whose mean Kane energy is 1 eV or more lies 0.69 eV higher.", "The polarisations' onsets lie close together: their spread, from where one reaches 1 per μm to where all do, is 0.03 eV.", "Up to 11 eV, the mean ε₂, smoothed, has peaks of 7.2 at 5.2 eV and 10 at 7.5 eV.", "The remaining notes are on the crystal's structure and ground state.", "The crystal lies 147 meV per atom above another structure of this formula, a measured one (COD 1542202) in space group I-42d."]}, "run_times": {"this_property": ["HSE06 single point with band energies (8 atoms, 54 k-points, bands at 5 k-points): 27 s on 16 vCPUs (AMD EPYC).", "r²SCAN+rVV10 single point with independent-particle optics, 2 runs (8 atoms, 96 k-points): 15 s (1 k-point for the optics, 17 empty bands) and 3.1 min (37 empty bands) on 4 vCPUs (AMD EPYC).", "Together these used 21 vCPU-minutes."]}}